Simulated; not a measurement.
{"formula": "La2Y", "space_group": "P-3m1", "property": "relaxed structure and formation energy", "method": {"name": "r²SCAN", "program": "dft", "known_error": "On alloys and other crystals with few anions or none in our tests, it missed measured formation enthalpies by 0.05 eV per atom and volumes by 1.5% on average. Its competing phases and elements may have used any of our builds. Put on one zero, their energies agreed within 0.13 meV per atom in nine of ten, but about one magnetic run in fifty ended in another state."}, "notes": ["A learned potential took the relaxation's first steps, and DFT finished it. No distortion of lower symmetry was looked for, except any that an order of spins or orbitals brings, so the crystal may be unstable against one.", "The hull is built from a list of measured and predicted phases of these elements, in the same method. Most of those were relaxed by a learned potential and then loosely by DFT, which in a few left the potential's cell as it was.", "In our tests the cohesive energies of 22 transition metals missed by 0.4 eV per atom on average, and a compound carries its elements' errors in proportion.", "The states at the Fermi level are averaged over about 0.1 eV.", "The formation energy is relative to double hcp La and hcp Y (ferromagnetic in r²SCAN, unlike the real metal; the moments lower that metal by about 40 meV per Y atom).", "r²SCAN can give a metal moments that are too large, or that the real one lacks, and can choose the wrong order."], "structure": {"cell": {"a": 3.752, "c": 9.085}, "sites": [["La", "2d", "1/3", "2/3", 0.331], ["Y", "1a", 0, 0, 0]], "relaxed_in": "r²SCAN", "before_relaxation": {"source": "a calculated one from the Alexandria database", "space_group": "P-3m1", "cell": {"a": 3.681, "c": 9.053}, "sites": [["La", "2d", "1/3", "2/3", 0.3286], ["Y", "1a", 0, 0, 0]]}}, "values": {"formation_energy_eV_per_atom": 0.019, "energy_above_hull_meV_per_atom": 19, "cohesive_energy_eV_per_atom": 3.97, "band_gap_eV": 0.0, "states_at_fermi_level_per_eV_per_atom": 1.17, "unenhanced_sommerfeld_coefficient_mJ_per_K2_per_mol_of_atoms": 2.76, "density_g_per_cm3": 5.5, "volume_Å3_per_atom": 36.92, "magnetic_order": "ferromagnetic", "kind_of_order_is_decided_in_this_method": true, "net_moment_μB_per_formula_unit": 0.83, "dimensions_of_bonding": 3, "is_polar": false, "nearest_neighbours_Å": {"La–Y": 3.71}, "neighbours": {"La": "3 Y at 3.71 Å and 9 La (6 at 3.75 and 3 at 3.76 Å) [cuboctahedron]", "Y": "6 La at 3.71 Å and 6 Y at 3.75 Å [cuboctahedron]"}, "lowest_mixture_of_other_formulas": [{"formula": "La", "share_of_atoms": 0.667}, {"formula": "Y", "share_of_atoms": 0.333}], "energy_above_that_mixture_meV_per_atom": 19}, "notes_on_the_results": {"notes": ["Another structure of this formula, one from Alexandria in space group Immm, lies 19 meV per atom above the crystal."]}, "run_times": {"relaxation_and_ground_state": ["The learned potential PET-MAD, first guess at the structure, which DFT may not use (3 atoms): 16 s on 4 vCPUs (AMD EPYC).", "r²SCAN single point, 7 runs: from 7 s (3 atoms, 72 k-points, spin-polarised) to 38 s (6 atoms, 200 k-points, spin-polarised, light settings) on 4 vCPUs, summing to 2.6 min.", "r²SCAN single point, 2 runs (12 atoms, 144 k-points, spin-polarised, light settings): 23 to 24 s each on 16 vCPUs (AMD EPYC).", "r²SCAN relaxation (3 atoms, 400 k-points, spin-polarised, 6 steps): 54 s on 4 vCPUs (Intel Xeon).", "r²SCAN relaxation, 3 runs (spin-polarised): from 17 s (6 atoms, 160 k-points, 6 steps) to 1.7 min (6 atoms, 972 k-points, 5 steps) on 16 vCPUs, summing to 2.3 min.", "r²SCAN single point with band energies (3 atoms, 1,944 k-points, bands at 202 k-points, spin-polarised): 26 s on 16 vCPUs (Intel Xeon).", "Together these used 71 vCPU-minutes."]}}